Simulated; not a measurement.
{"formula": "HfTiSe4", "space_group": "P2/m", "property": "lattice thermal conductivity", "of": {"temperature_K": 300}, "method": {"name": "harmonic phonons by finite displacements in r²SCAN+rVV10", "program": "Our DFT code for the forces and phonopy 4.13 for the interpolation, with our own scripts for the force constants and sums", "known_error": "In our tests of r²SCAN, 11 of 136 crystals with a measured structure had an imaginary mode, and in 7 crystals whose lowest mode was at 20i to 73i cm⁻¹, VASP's lay within 9 cm⁻¹ of it."}, "notes": ["The electrons are smeared by 0.15 eV, which weakens any anomaly that comes from the Fermi surface.", "In a metal an imaginary mode can depend on the functional: in our test on a compound without moments, one of about 70i cm⁻¹ in r²SCAN was a real 75 in PBEsol.", "The k-points can move a metal's low modes far: in our tests a denser mesh raised one by half in one metal, and made a large imaginary one real in another.", "The values leave out spin–orbit coupling."], "caution": "Some of these results are doubtful; see the notes after them.", "structure": {"cell": {"a": 6.129, "b": 3.657, "c": 6.335, "beta": 90.04}, "sites": [["Hf", "1a", 0, 0, 0], ["Ti", "1f", 0, 0.5, 0.5], ["Se", "2m", 0.2472, 0, 0.3429], ["Se", "2n", 0.2543, 0.5, 0.8241]], "relaxed_in": "r²SCAN+rVV10", "starting_structure": "a calculated one from the Materials Project"}, "values": {"conductivity_W_per_m_K": null}, "ground_state": {"method": "r²SCAN+rVV10", "program": "our DFT code", "energy_above_hull_meV_per_atom": 15, "magnetic_order": "none"}, "notes_on_the_results": {"notes": ["No conductivity was calculated, since the Boltzmann equation needs every phonon to be real.", "There are imaginary modes at 4 of the 8 wavevectors that were calculated. The lowest calculated mode is 35i cm⁻¹ at Γ. It has 76% of its kinetic energy on Ti and 21% on Se, and moves the atoms mostly along b. Ti moves furthest. So the crystal, as calculated, would distort at 0 K, unless zero-point motion prevents it. Heat can make such a structure stable, which harmonic phonons can't show.", "The remaining notes are on the crystal's structure and ground state.", "In r²SCAN+rVV10, a gap as narrow as this crystal's is often half the real one, or less.", "Spin–orbit coupling takes the ground state's density of states at the Fermi level from 0.00 to 0.05 per eV per atom."]}, "run_times": {"this_property": ["Our DFT code, r²SCAN+rVV10 single point, 96 runs: from 19 s (6 atoms, 640 k-points) to 2.2 min (12 atoms, 720 k-points) on 16 vCPUs, summing to 95 min.", "phonopy, phonon spectrum and thermal properties from given force constants (6 atoms): 2 s on 4 vCPUs (AMD EPYC).", "phonopy, phonon density of states from given force constants (6 atoms): 2 s on 4 vCPUs (AMD EPYC).", "Together these used 25 vCPU-hours."]}}